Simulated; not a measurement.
{"material": "amorphous Hf₆₄La₃₆ oxynitride with 28% N", "family": "amorphous high-κ oxides", "design": {"base": "La", "second": "Hf", "second_percent": 64, "third": null, "third_percent": 0, "fourth": null, "fourth_percent": 0, "nitrogen": 28}, "nominal_atomic_percent": {"Hf": 24.65, "La": 13.86, "N": 17.22, "O": 44.27}, "method": "The learned potential PET-MAD-S 1.6 cooled 6 melts of about 102 atoms (starting temperature 4400 to 4500 K) at 97 to 300 K/ps, with its pressure corrected to DFT's, to 45% of their starting temperature, and then to 300 K in a few ps. r²SCAN+rVV10 then relaxed each glass's atoms and volume at 0 K. Springs kept the hot anions from pairing. So fast a quench leaves more disorder than a real glass has, and the composition may really crystallise or unmix. VASP then calculated the cells in r²SCAN+rVV10 at one k-point, without spin. A learned potential proposes how the ions follow a strain or a field, and directions in which it slides are pinned. That can leave one cell's modulus a fifth too high. The moduli are Voigt's averages, an upper bound. Neighbours are counted within 1.32 times the cation's usual distance to its three nearest anions, and their means are over the cations. The mean bond length averages each kind of bond's median. The formation energy is from the elements' crystals and molecules, with no correction. The electrons' responses are plain r²SCAN's. The spectrum is of independent electrons on a finer mesh, with the empty bands raised by HSE06's shift. Tauc's line is fitted where α is 30,000 to 200,000 per cm, and no gap is given where it ends well below the cells' lowest transitions. The index is at 633 nm, from ε∞ in a finite field, with that spectrum's dispersion.", "check_against_measurements": {"summary": "Against measurements on dense films and bulk glasses of oxides and oxynitrides, this method's mean error, and its root-mean-square error in a change, were: density 1% low and 5% (45 cases); Young's modulus 18% low and 21% (29 cases); index 1% high and 3% (34 cases); dielectric constant κ 3% low and 37% (76 cases); Tauc gap 13% low and 23% (31 cases, and 1 with no value). Over amorphous materials of all sorts, they were 1% high and 2% for 50 bond lengths, and 1% high and 13% for 53 coordination numbers. No formation energy or thermal conductivity was compared.", "properties": {"density": {"bar": "met", "least_change_taken_as_resolved": "12%"}, "Young's modulus": {"bar": "missed, with an error in a change of 21% (23% among films), against a bar of 11% and 64% for predicting no change", "least_change_taken_as_resolved": "26%"}, "refractive index": {"bar": "missed, with an error in a change of 4.1% among films, against a bar of 3.5% and 19% for predicting no change", "least_change_taken_as_resolved": "7%"}, "dielectric constant κ": {"bar": "missed, with an error in a change of 37% (45% among films), against a bar of 15% and 90% for predicting no change", "least_change_taken_as_resolved": "57%"}, "Tauc gap": {"bar": "missed, with an error in a change of 23%, against a bar of 9% and 39% for predicting no change", "least_change_taken_as_resolved": "26%"}, "mean bond length": {"bar": "missed, with an error in a change of 2.7% among films, against a bar of 2% and 22% for predicting no change", "least_change_taken_as_resolved": "4%"}, "mean coordination number": {"bar": "missed, with an error in a change of 13% (15% among films), against a bar of 10% and 69% for predicting no change", "least_change_taken_as_resolved": "17%"}}}, "known_limit": "In the comparison with measurements, five of nine films with much La or Zr had a calculated κ of 1.6 to 1.8 times the measured one, though two of LaLuO₃ had a third too little. So a rise in κ that comes from adding either may not be real.", "density_g_per_cm3": {"mean": 8.309, "standard_error": 0.057, "cells": 6}, "youngs_modulus_gpa": {"mean": 113.582, "standard_error": 4.512, "cells": 6}, "refractive_index": {"mean": 2.266, "standard_error": 0.008, "cells": 4}, "static_dielectric_constant": {"mean": 23.692, "standard_error": 0.965, "cells": 4}, "tauc_gap_ev": {"mean": 3.714, "standard_error": 0.043, "cells": 4}, "mean_coordination": {"mean": 6.123, "standard_error": 0.055, "cells": 6}, "mean_bond_length_angstrom": {"mean": 2.285, "standard_error": 0.007, "cells": 6}, "formation_energy_ev_per_atom": {"mean": -3.137, "standard_error": 0.004, "cells": 6}, "neighbours": {"Hf": {"N": {"number": 2.073, "median_distance_angstrom": 2.128}, "O": {"number": 3.573, "median_distance_angstrom": 2.104}}, "La": {"N": {"number": 1.494, "median_distance_angstrom": 2.603}, "O": {"number": 5.471, "median_distance_angstrom": 2.513}}, "N": {"Hf": {"number": 2.962, "median_distance_angstrom": 2.128}, "La": {"number": 1.21, "median_distance_angstrom": 2.603}}, "O": {"Hf": {"number": 1.985, "median_distance_angstrom": 2.104}, "La": {"number": 1.722, "median_distance_angstrom": 2.513}}}, "spectrum": {"note": "Near and below the gap it includes the defect states that so fast a quench leaves.", "photon_energy_ev": [2.7, 3.2, 3.7, 4.2, 4.7, 5.2, 5.7, 6.2, 6.7], "epsilon_2": [0.0, 0.001, 0.036, 0.418, 1.417, 2.749, 3.744, 4.307, 4.887]}, "notes_on_the_results": {"remarks": ["1 of the 6 melts showed Bragg peaks at first, and ended amorphous only when cooled again, faster.", "HSE06's highest filled and lowest empty levels at Γ, which may be a defect's, lie 4.07, 3.25, 3.74, 3.48 eV apart in the cells. It puts the six levels on each side of the gap 0.84 eV further apart, on average, than r²SCAN does.", "Tauc's line is fitted to the cells' mean r²SCAN spectrum of independent electrons, raised by that much, where α is 30,000 to 200,000 cm⁻¹. α first reaches 10,000 cm⁻¹ at 4.00 eV and 100,000 cm⁻¹ at 4.60 eV.", "The cells' own indices are 2.272, 2.243, 2.273, 2.275, and those cells' mean density is 8.301 g/cm³."]}, "run_times": ["melt and quench on the learned potential PET-MAD-S 1.6, 6 runs (99 to 104 atoms): 4,141 to 6,864 s each on 4 vCPUs (AMD EPYC, Intel Xeon).", "r²SCAN+rVV10 relaxation in VASP, 6 runs (99 to 104 atoms): 652 to 3,000 s each on 16 vCPUs (AMD EPYC, Intel Xeon).", "r²SCAN response to a field in VASP, 4 runs (99 to 104 atoms): 2,577 to 4,307 s each on 16 vCPUs (AMD EPYC, Intel Xeon).", "r²SCAN+rVV10 force constants in VASP, 4 runs (99 to 104 atoms): 826 to 1,450 s each on 16 vCPUs (AMD EPYC).", "r²SCAN+rVV10 elastic constants in VASP, 6 runs (99 to 104 atoms): 1,411 to 3,873 s each on 16 vCPUs (AMD EPYC, Intel Xeon).", "HSE06 levels in VASP, 4 runs (99 to 104 atoms): 346 to 534 s each on 16 vCPUs (AMD EPYC, Intel Xeon).", "r²SCAN optical spectrum in VASP, 4 runs (99 to 104 atoms): 839 to 1,991 s each on 16 vCPUs (AMD EPYC, Intel Xeon)."]}